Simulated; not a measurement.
{"series": "Ions by the loss of Cl from MCl4(OMe2), in the gas", "what_changes": "the central atom, M", "about": "These values are gathered from the members' own records, and the series may have further members that aren't given here. A pair of members is compared in the methods that have both. The methods disagree on it if two put it in opposite orders, each by more than any stated margin, and it's otherwise too close to tell if one is within that margin. Signs are counted likewise. A percentage is null where the mean size is within the margin. Agreement between methods doesn't show that they're right.", "quantities": [{"quantity": "the threshold at 0 K of dissociative attachment, with the electron on what is lost, in eV", "methods_and_checks": ["A threshold is the least energy that an electron has to bring for the parts at rest, with no barrier or resonance calculated, and a negative one means that the step gives out energy. Single points in PySCF, in a triple-zeta basis with diffuse functions (quadruple zeta for CCSD(T)), on ωB97X-D3(BJ) structures, with a shared spin–orbit shift and, unless the value is vertical, zero-point energy. A member may never have been made. Each ion has the lowest form that any start reached. Other isomers weren't searched for, and may lie lower. Thresholds of attachment aren't checked against measurements."], "members": [{"member": "e⁻ + TiCl4(OMe2) → TiCl3(OMe2) + Cl⁻", "ωB97M-V": -0.75, "PBE0-D3(BJ)": -0.48, "r²SCAN-D4": -0.08, "B2GP-PLYP-D3(BJ)": -0.27}, {"member": "e⁻ + ZrCl4(OMe2) → ZrCl3(OMe2) + Cl⁻", "ωB97M-V": 1.09, "PBE0-D3(BJ)": 1.15, "r²SCAN-D4": 1.2, "B2GP-PLYP-D3(BJ)": 1.27}, {"member": "e⁻ + HfCl4(OMe2) → HfCl3(OMe2) + Cl⁻", "ωB97M-V": 1.54, "PBE0-D3(BJ)": 1.54, "r²SCAN-D4": 1.54, "B2GP-PLYP-D3(BJ)": 1.67}, {"member": "e⁻ + SnCl4(OMe2) → SnCl3(OMe2) + Cl⁻", "ωB97M-V": -0.11, "PBE0-D3(BJ)": -0.16, "r²SCAN-D4": -0.21, "B2GP-PLYP-D3(BJ)": -0.11}], "agreement": {"margin": 0.05, "all methods": {"on_each_member's_sign": {"agree": 4, "disagree": 0}, "on_each_pair's_order": {"agree": 5, "disagree": 1}}, "PBE0-D3(BJ) against ωB97M-V": {"on_each_member's_sign": {"agree": 4, "disagree": 0}, "on_each_pair's_order": {"agree": 6, "disagree": 0}, "mean_difference": 0.07, "mean_absolute_difference_as_percent_of_the_mean_size": 10.9, "mean_absolute_difference_in_changes_between_members_as_percent_of_their_mean_size": 12.6}, "r²SCAN-D4 against ωB97M-V": {"on_each_member's_sign": {"agree": 4, "disagree": 0}, "on_each_pair's_order": {"agree": 5, "disagree": 1}, "mean_difference": 0.17, "mean_absolute_difference_as_percent_of_the_mean_size": 25.2, "mean_absolute_difference_in_changes_between_members_as_percent_of_their_mean_size": 30.0}, "B2GP-PLYP-D3(BJ) against ωB97M-V": {"on_each_member's_sign": {"agree": 4, "disagree": 0}, "on_each_pair's_order": {"agree": 6, "disagree": 0}, "mean_difference": 0.197, "mean_absolute_difference_as_percent_of_the_mean_size": 22.6, "mean_absolute_difference_in_changes_between_members_as_percent_of_their_mean_size": 18.5}}}, {"quantity": "the threshold at 0 K of dissociative ionisation, in eV", "methods_and_checks": ["A threshold is the least energy that an electron has to bring for the parts at rest, with no barrier or resonance calculated, and a negative one means that the step gives out energy. Single points in PySCF, in a triple-zeta basis with diffuse functions (quadruple zeta for CCSD(T)), on ωB97X-D3(BJ) structures, with a shared spin–orbit shift and, unless the value is vertical, zero-point energy. A member may never have been made. Each ion has the lowest form that any start reached. Other isomers weren't searched for, and may lie lower. The check that follows covers only the members that are marked as within it. On 16 measured thresholds of dissociative ionisation (of halomethanes, three hydrides and three carbonyls), ωB97M-V is off by a mean of 0.25 eV (2.1%), which passes the limit of 3% that was set beforehand, as do its trends."], "members": [{"member": "e⁻ + TiCl4(OMe2) → TiCl3(OMe2)⁺ + Cl + 2 e⁻", "ωB97M-V": 10.28, "PBE0-D3(BJ)": 10.25, "r²SCAN-D4": 10.32, "B2GP-PLYP-D3(BJ)": 10.23}, {"member": "e⁻ + ZrCl4(OMe2) → ZrCl3(OMe2)⁺ + Cl + 2 e⁻", "ωB97M-V": 10.69, "PBE0-D3(BJ)": 10.61, "r²SCAN-D4": 10.67, "B2GP-PLYP-D3(BJ)": 10.64}, {"member": "e⁻ + HfCl4(OMe2) → HfCl3(OMe2)⁺ + Cl + 2 e⁻", "ωB97M-V": 10.7, "PBE0-D3(BJ)": 10.63, "r²SCAN-D4": 10.68, "B2GP-PLYP-D3(BJ)": 10.66}, {"member": "e⁻ + SnCl4(OMe2) → SnCl3(OMe2)⁺ + Cl + 2 e⁻", "ωB97M-V": 10.38, "PBE0-D3(BJ)": 10.35, "r²SCAN-D4": 10.42, "B2GP-PLYP-D3(BJ)": 10.29}], "agreement": {"margin": 0.05, "all methods": {"on_each_member's_sign": {"agree": 4, "disagree": 0}, "on_each_pair's_order": {"agree": 5, "disagree": 0, "too_close_to_tell": 1}}, "PBE0-D3(BJ) against ωB97M-V": {"on_each_member's_sign": {"agree": 4, "disagree": 0}, "on_each_pair's_order": {"agree": 5, "disagree": 0, "too_close_to_tell": 1}, "mean_difference": -0.0525, "mean_absolute_difference_as_percent_of_the_mean_size": 0.5, "mean_absolute_difference_in_changes_between_members_as_percent_of_their_mean_size": 12.1}, "r²SCAN-D4 against ωB97M-V": {"on_each_member's_sign": {"agree": 4, "disagree": 0}, "on_each_pair's_order": {"agree": 5, "disagree": 0, "too_close_to_tell": 1}, "mean_difference": 0.01, "mean_absolute_difference_as_percent_of_the_mean_size": 0.3, "mean_absolute_difference_in_changes_between_members_as_percent_of_their_mean_size": 15.3}, "B2GP-PLYP-D3(BJ) against ωB97M-V": {"on_each_member's_sign": {"agree": 4, "disagree": 0}, "on_each_pair's_order": {"agree": 5, "disagree": 0, "too_close_to_tell": 1}, "mean_difference": -0.0575, "mean_absolute_difference_as_percent_of_the_mean_size": 0.5, "mean_absolute_difference_in_changes_between_members_as_percent_of_their_mean_size": 9.6}}}, {"quantity": "the threshold at 0 K of dissociative attachment, with the electron on what remains, in eV", "methods_and_checks": ["A threshold is the least energy that an electron has to bring for the parts at rest, with no barrier or resonance calculated, and a negative one means that the step gives out energy. Single points in PySCF, in a triple-zeta basis with diffuse functions (quadruple zeta for CCSD(T)), on ωB97X-D3(BJ) structures, with a shared spin–orbit shift and, unless the value is vertical, zero-point energy. A member may never have been made. Each ion has the lowest form that any start reached. Other isomers weren't searched for, and may lie lower. Thresholds of attachment aren't checked against measurements."], "members": [{"member": "e⁻ + TiCl4(OMe2) → TiCl3(OMe2)⁻ + Cl", "note": "ωB97M-V lies 0.38 eV outside the other functionals' range for this value, so the main value is unsure. In smaller compounds of transition metals where it did so, CCSD(T) usually lay towards the others.", "ωB97M-V": 1.27, "PBE0-D3(BJ)": 1.65, "r²SCAN-D4": 2.28, "B2GP-PLYP-D3(BJ)": 1.86}, {"member": "e⁻ + ZrCl4(OMe2) → ZrCl3(OMe2)⁻ + Cl", "note": "In ωB97M-V the form found of ZrCl3(OMe2)⁻ lies 0.76 eV above ZrCl3(OMe)⁻ and CH3, which were calculated separately, so it's at best metastable, and a loose complex of those would be lower. The methods disagree on the spin of ZrCl3(OMe2)⁻: the triplet is lower in PBE0-D3(BJ), by up to 0.03 eV. The relaxed ZrCl3(OMe2)⁻ is taken as the singlet in every method. In ωB97M-V, ZrCl3(OMe2)⁻ is a mixture of spins (⟨S²⟩ is 0.27, against 0.00 for a pure singlet), and no energy is corrected for that.", "ωB97M-V": 3.89, "PBE0-D3(BJ)": 3.99, "r²SCAN-D4": 4.03, "B2GP-PLYP-D3(BJ)": 4.09}, {"member": "e⁻ + HfCl4(OMe2) → HfCl3(OMe2)⁻ + Cl", "note": "In ωB97M-V the form found of HfCl3(OMe2)⁻ lies 0.80 eV above HfCl3(OMe)⁻ and CH3, which were calculated separately, so it's at best metastable, and a loose complex of those would be lower.", "ωB97M-V": 4.33, "PBE0-D3(BJ)": 4.4, "r²SCAN-D4": 4.5, "B2GP-PLYP-D3(BJ)": 4.38}, {"member": "e⁻ + SnCl4(OMe2) → SnCl3(OMe2)⁻ (as loosely held pieces) + Cl", "note": "SnCl3(OMe2)⁻ has 1 stretched or broken Sn–O bond (5.43 Å). Without the long bond, its pieces are SnCl3 (Hirshfeld charge -0.88) and C2H6O (Hirshfeld charge -0.12). So this value isn't comparable with an intact ion's.", "ωB97M-V": -0.41, "PBE0-D3(BJ)": -0.45, "r²SCAN-D4": -0.39, "B2GP-PLYP-D3(BJ)": -0.49}], "agreement": {"margin": 0.05, "all methods": {"on_each_member's_sign": {"agree": 4, "disagree": 0}, "on_each_pair's_order": {"agree": 6, "disagree": 0}}, "PBE0-D3(BJ) against ωB97M-V": {"on_each_member's_sign": {"agree": 4, "disagree": 0}, "on_each_pair's_order": {"agree": 6, "disagree": 0}, "mean_difference": 0.128, "mean_absolute_difference_as_percent_of_the_mean_size": 6.0, "mean_absolute_difference_in_changes_between_members_as_percent_of_their_mean_size": 7.7}, "r²SCAN-D4 against ωB97M-V": {"on_each_member's_sign": {"agree": 4, "disagree": 0}, "on_each_pair's_order": {"agree": 6, "disagree": 0}, "mean_difference": 0.335, "mean_absolute_difference_as_percent_of_the_mean_size": 13.5, "mean_absolute_difference_in_changes_between_members_as_percent_of_their_mean_size": 17.8}, "B2GP-PLYP-D3(BJ) against ωB97M-V": {"on_each_member's_sign": {"agree": 4, "disagree": 0}, "on_each_pair's_order": {"agree": 6, "disagree": 0}, "mean_difference": 0.19, "mean_absolute_difference_as_percent_of_the_mean_size": 9.3, "mean_absolute_difference_in_changes_between_members_as_percent_of_their_mean_size": 12.8}}}]}